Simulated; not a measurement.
{"formula": "Tl5SbO5", "space_group": "Cmc2_1", "property": "refractive index and optical absorption", "method": {"name": "r²SCAN by independent particles, moved to HSE06's gap, without excitons, local fields, phonons or spin–orbit coupling", "program": "dft", "known_error": "In our tests on 54 crystals with direct gaps over 1.2 eV, it missed the refractive index measured below the gap by 3% on average, while Abbe numbers were about a quarter too high, and absorption near the edge was often only half the measured."}, "notes": ["If p, d or f levels of Tl and Sb form a band edge, spin–orbit coupling mixes them, which can brighten a weak or forbidden transition, though not one that parity forbids.", "The onsets share the error of HSE06's gap. In our tests on 150 semiconductors to which it gave 1 to 4 eV, HSE06 missed the measured gap by 0.3 eV on average, and was up to about 1 eV too narrow in ionic ones.", "Coordinates of k are in the reciprocal axes of the conventional cell.", "The remaining notes are on the crystal's structure and ground state.", "The gap in r²SCAN is typically 20 to 30% too narrow, by our tests."], "caution": "Some of these results are doubtful; see the notes after them.", "values": {"refractive_index_at_long_wavelengths": 2.51, "electronic_permittivity": 6.33, "refractive_index_at_589_nm": 2.8, "refractive_index_at_589_nm_by_polarisation": {"along a": 2.8, "along b": 2.84, "along c": 2.77}, "birefringence_at_long_wavelengths": 0.043, "birefringence_at_589_nm": 0.068, "abbe_number": null, "onset_of_direct_absorption_at_1_per_μm_eV": 2.47, "onset_above_band_gap_eV": 0.41, "onset_of_direct_absorption_at_10_per_μm_eV": 2.87, "direct_absorption_at_589_nm_per_μm": 0, "efficiency_of_an_ideal_solar_cell_0.5_μm_thick_by_direct_absorption_percent": 11.6}, "structure": {"cell": {"a": 10.877, "b": 11.979, "c": 13.761}, "sites": [["Tl", "4a", 0, 0.0231, 0], ["Tl", "4a", 0, 0.2397, 0.8401], ["Tl", "8b", 0.1631, 0.0258, 0.2449], ["Tl", "8b", 0.1623, 0.2621, 0.6062], ["Tl", "8b", 0.1604, 0.4619, 0.9872], ["Tl", "8b", 0.164, 0.3014, 0.3512], ["Sb", "4a", 0, 0.2579, 0.1352], ["Sb", "4a", 0, 0.4919, 0.7193], ["O", "4a", 0, 0.1978, 0.2711], ["O", "4a", 0, 0.3227, 0.0025], ["O", "4a", 0, 0.4368, 0.5835], ["O", "4a", 0, 0.4471, 0.3535], ["O", "8b", 0.1207, 0.3804, 0.18], ["O", "8b", 0.133, 0.3844, 0.752], ["O", "8b", 0.1313, 0.1496, 0.1016]], "relaxed_in": "r²SCAN", "starting_structure": "a measured one from the Crystallography Open Database"}, "ground_state": {"method": "r²SCAN", "program": "dft", "energy_above_hull_meV_per_atom": 0, "magnetic_order": "none"}, "notes_on_the_results": {"notes": ["Every transition is moved up by 0.36 eV, which makes the least direct gap 2.06 eV, as in HSE06. That is also its band gap.", "The transition across r²SCAN's least direct gap, at the zone-boundary point k = (0, 1, 0), is forbidden or nearly so: its Kane energy 2|p|²/m is under 0.01 eV. The first transition at that point whose mean Kane energy is 1 eV or more lies 1.74 eV higher.", "Direct absorption that is under 1 per μm, but can still matter in a thick piece, begins at the least direct gap of 2.06 eV.", "The polarisations' onsets lie close together: their spread, from where one reaches 1 per μm to where all do, is 0.01 eV.", "Up to 9 eV, the mean ε₂, smoothed by 0.1 eV, has a peak of 8.1 at 4.2 eV.", "The mean index rises by 0.3876 from 656 to 486 nm, for an Abbe number of 4.7, which doesn't count, since the crystal absorbs at or near those wavelengths.", "Sunlight (AM1.5G) offers 13.4 mA/cm² above the band gap of 2.06 eV, of which a film 500 nm thick on a mirror, with no reflection at its front, absorbs 7.2. With only the radiative loss of a perfect absorber with that gap, a film's efficiency would be 11.6%.", "Spin–orbit coupling, which is left out, narrows the least direct gap by 0.08 eV, and may move the onsets by as much."]}, "run_times": {"this_property": ["HSE06 single point with band energies (44 atoms, 8 k-points, bands at 4 k-points): 63 s on 32 vCPUs (AMD EPYC).", "r²SCAN single point with independent-particle optics (44 atoms, 18 k-points, 391 bands, k·p interpolation between the k-points): 5.8 min on 4 vCPUs (Intel Xeon).", "r²SCAN single point with independent-particle optics (44 atoms, 18 k-points, 1 k-point for the optics, 70 empty bands): 50 s on 16 vCPUs (AMD EPYC).", "Together these used 70 vCPU-minutes."]}}